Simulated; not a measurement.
{"formula": "MgPd2Zn3", "space_group": "C2/c", "property": "plasma frequency and Fermi velocity", "method": {"name": "r²SCAN", "program": "The DFT code and BoltzTraP2 26.3.1", "known_error": "In our tests on 28 metals, its plasma frequencies missed the measured ones by 13% in the median and were mostly too high, most of all in the magnets Fe and FeSn, at 1.7 and 2.6 times the measured."}, "notes": ["BoltzTraP2 interpolated the bands from 2613 irreducible k-points. The sums over the Fermi surface are at 300 K, without spin–orbit coupling. The plasma frequency is Drude's, unscreened. All electrons are taken to have one mean free path λ, which isn't calculated. Correlations that make electrons heavier are left out."], "structure": {"cell": {"a": 5.299, "b": 8.286, "c": 8.201, "beta": 104.16}, "sites": [["Mg", "4e", 0, 0.1288, 0.25], ["Pd", "8f", 0.1701, 0.1279, 0.6063], ["Zn", "4e", 0, 0.617, 0.25], ["Zn", "8f", 0.16, 0.3794, 0.0662]], "relaxed_in": "r²SCAN", "starting_structure": "a calculated one from the Alexandria database"}, "values": {"plasma_frequency_eV": 5.71, "rms_fermi_velocity_1e5_m_per_s": 8.18, "resistivity_times_mean_free_path_1e-16_ohm_m2": 13.1, "lowest_plasma_frequency_eV": 5.08, "highest_plasma_frequency_eV": 6.45, "resistivity_times_mean_free_path_along_best_axis_1e-16_ohm_m2": 10.8, "resistivity_times_mean_free_path_along_worst_axis_1e-16_ohm_m2": 16.1}, "ground_state": {"method": "r²SCAN", "program": "dft", "energy_above_hull_meV_per_atom": 40, "magnetic_order": "none"}, "notes_on_the_results": {"notes": ["The plasma frequency is 6.45 eV at 24° from [101], 5.51 along b and 5.08 along [10−1], with a root mean square of 5.71. On their own k-mesh, these sums have 0.27 states per eV and atom at the Fermi level.", "The resistivity times λ is 10.8 × 10⁻¹⁶ Ω m² at 24° from [101], 13.3 along b and 16.1 along [10−1], with a harmonic mean of 13.1."]}, "run_times": {"this_property": ["r²SCAN single point with band energies, 8 runs (12 atoms, 288 k-points): from 16 s (bands at 126 k-points) to 54 s (bands at 927 k-points) on 16 vCPUs, summing to 4.0 min.", "BoltzTraP2, band interpolation and Boltzmann transport, 4 runs (12 atoms): from 8 s (6 bands, 126 irreducible k-points) to 46 s (7 bands, 2,613 irreducible k-points) on 4 vCPUs (Intel Xeon), summing to 81 s.", "Together these used 70 vCPU-minutes."]}}